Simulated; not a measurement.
{"reaction": "B(OMe)3 → B(OMe)2 + OMe", "what": "Loss of OMe from trimethoxyborane as a radical, in the gas", "ligands": {"OMe": "methoxo"}, "about": "Each species is calculated as one uncharged molecule in vacuum, in its lowest form found, whatever its form in a real solid, liquid or vapour. Molecules are chosen to fill series, and some have never been made.", "series": ["Loss of OMe from M(OMe)3 as a radical, in the gas", "Loss of X from BX3 as a radical, in the gas", "Loss of OMe from B(OMe)Z2 as a radical, in the gas", "Loss of OMe from B(OMe)ₙMe₃₋ₙ as a radical, in the gas"], "method": {"program": "The DFT code, in Gaussian basis sets, with all electrons and scalar relativity (X2C).", "structures": "Shapes, conformers and spins were searched with the learned potential OrbMol-v2. The lowest few of each spin were then relaxed in PBE0-D3(BJ), which also gave the harmonic vibrations. That used x2c-TZVPPall on C and H, and the energies' basis on other atoms.", "energies": "Single points on those structures, each with a search for lower electronic states, in x2c-TZVPPall (quadruple zeta from K on) with added diffuse functions, and with no counterpoise correction. Open shells are unrestricted, and so is a singlet where that lowers it. Each species has the spin that is lowest in ωB97M-V, which is the main method. ωB97M(2) is a double hybrid.", "CCSD(T)": "On restricted Hartree–Fock orbitals, in x2c-TZVPPall, plus MP2's change on going to x2c-QZVPPall with added diffuse functions. Hf to Hg instead have cc-pwCVTZ-PP and cc-pwCVQZ-PP, with core potentials. The valence is correlated, with any shells just under it, and the rest is frozen. It isn't extrapolated to a complete basis.", "thermal_terms": "An ideal gas at 1 bar, of rigid rotors with PBE0-D3(BJ)'s unscaled harmonic vibrations. The entropy of modes under about 100 cm⁻¹ is damped by Grimme's formula. Only one conformer counts, so entropies and free energies of floppy molecules are rough. All the methods share these terms, and the spin–orbit shift.", "charges_and_bond_orders": "Intrinsic charges and spin populations come from the DFT code's own form of intrinsic atomic orbitals, and bond orders are Wiberg–Mayer indices in similar orbitals.", "spin_orbit_coupling": "Only degenerate radicals' first-order lowering is counted, from their PBE0 orbitals, or for a free atom from the DFT code's built-in PBE atom."}, "check_against_measurements": "This reaction counts as unchecked, as the check had too few cases like it. On 36 measured main-group bond enthalpies (nearly all to H, halogens or alkyls, and none of them to Ga or In), ωB97M-V is off by a mean of 10 kJ/mol (3.1%), and passes the marks that were set beforehand.", "check_of_the_search": "Of 139 random reactions that were searched again, with 2.5 times the effort and other random starts, 0 of 263 species and 2 of 32 saddles came out over 4 kJ/mol lower. The largest fall in a barrier was 41 kJ/mol (13%). The reaction enthalpies moved by a mean of 0.1 kJ/mol (0.04%). That leaves out 1 whose repeat hadn't ended.", "products_less_reactants": {"enthalpy_at_298_K_kJ_per_mol": {"ωB97M-V": 564.3, "PBE0-D3(BJ)": 534.5, "r²SCAN-D4": 526.1, "ωB97M(2)": 564.0, "CCSD(T)": 566.4}, "agreement": "The 5 values agree on its sign. They span 40 kJ/mol, or 7% of ωB97M-V's.", "its_parts_kJ_per_mol": {"ωB97M-V electronic energy": 584.5, "spin–orbit shift": -0.8, "PBE0-D3(BJ) zero-point energy": -23.6, "heating to 298 K": 4.1}, "PBE0-D3(BJ)_entropy_at_298_K_J_per_mol_K": 184, "ωB97M-V_Gibbs_energy_at_1_bar_kJ_per_mol": {"298 K": 510, "500 K": 471, "700 K": 432}, "D3(BJ)_dispersion's_part_of_PBE0's_value_kJ_per_mol": 7.2}, "the_broken_bond_in_PBE0-D3(BJ)": {"ligand": "OMe", "distances_Å": {"B–O": 1.363}, "bond_order": 1.07, "relaxed_force_constant_N_per_m": 614, "ligand's_intrinsic_charge_e": -0.23, "ligand's_Bader_charge_e": -0.79, "electronic_energy_to_part_the_unrelaxed_fragments_kJ_per_mol": 566, "their_relaxation_afterwards_kJ_per_mol": {"the rest": -6, "the ligand": -6}}, "ceilings_on_the_rate": {"method": "A rough ceiling, as no path was searched: the equilibrium constant, times the rate at which the two products would rejoin if every collision of hard spheres 5 Å across did so, and at most kT/h. A barrier to rejoining, a change of spin or the need to line up makes the real rate lower, perhaps by powers of ten. It's the forward rate alone, in the high-pressure limit, so a small molecule at a reactor's pressure can be far slower, and a surface far faster. The rates aren't checked against measurements, and an error of 10 kJ/mol changes one 8-fold at 300 °C. The methods share their entropies, whose error can be tenfold too, and isn't in the spread.", "200 °C": {"log10_of_the_rate_per_s": {"ωB97M-V": -42.6, "PBE0-D3(BJ)": -39.4, "r²SCAN-D4": -38.4, "ωB97M(2)": -42.6, "CCSD(T)": -42.9}, "spread_across_methods_in_powers_of_ten": 4.5, "in_ωB97M-V": {"set_by": "the products' parting", "ΔH_kJ_per_mol": 564, "log10_of_the_prefactor_of_exp(−ΔH/RT)_per_s": 19.7}}, "300 °C": {"log10_of_the_rate_per_s": {"ωB97M-V": -31.7, "PBE0-D3(BJ)": -29.0, "r²SCAN-D4": -28.3, "ωB97M(2)": -31.7, "CCSD(T)": -31.9}, "spread_across_methods_in_powers_of_ten": 3.7, "in_ωB97M-V": {"set_by": "the products' parting", "ΔH_kJ_per_mol": 564, "log10_of_the_prefactor_of_exp(−ΔH/RT)_per_s": 19.6}}, "400 °C": {"log10_of_the_rate_per_s": {"ωB97M-V": -24.1, "PBE0-D3(BJ)": -21.8, "r²SCAN-D4": -21.1, "ωB97M(2)": -24.1, "CCSD(T)": -24.3}, "spread_across_methods_in_powers_of_ten": 3.1, "in_ωB97M-V": {"set_by": "the products' parting", "ΔH_kJ_per_mol": 563, "log10_of_the_prefactor_of_exp(−ΔH/RT)_per_s": 19.6}}}, "species": [{"species": "B(OMe)3", "name": "trimethoxyborane", "formula": "C3H9BO3", "spin": "singlet", "starts_relaxed": {"by the learned potential": 32, "by DFT, until clearly higher": 1}, "in_PBE0-D3(BJ)": {"bonds_to_the_centre": [{"ligand": "OMe", "count": 3, "distances_Å": {"B–O": 1.363}, "bond_order": 1.07, "relaxed_force_constant_N_per_m": 614, "ligand's_intrinsic_charge_e": -0.23}], "angles_degrees": {"O–B–O": [120]}, "centre's_charge_e": {"intrinsic": 0.69, "Bader": 2.38}, "dipole_moment_D": 0.0, "highest_filled_level_eV": -8.16, "orbital_gap_eV": 8.04, "zero_point_energy_kJ_per_mol": 350.1, "entropy_at_298_K_J_per_mol_K": 385, "strongest_harmonic_infrared_bands_[cm⁻¹,km/mol]": [[1087, 145], [1401, 933], [1523, 441], [3042, 162], [3111, 87]], "atoms_Å": "B 0.000 0.000 0.000; C 2.308 0.672 0.019; O 1.034 0.664 -0.589; H 2.973 1.254 -0.617; H 2.704 -0.341 0.121; H 2.270 1.127 1.011; C -1.433 0.675 -1.808; O -1.229 -0.006 -0.588; H -2.476 0.538 -2.091; H -0.791 0.276 -2.596; H -1.227 1.743 -1.704; C -0.875 -1.346 1.789; O 0.195 -0.658 1.177; H -0.497 -1.791 2.709; H -1.696 -0.668 2.029; H -1.259 -2.136 1.140"}}, {"species": "B(OMe)2", "name": "dimethoxoboron", "formula": "C2H6BO2", "spin": "doublet", "⟨S²⟩_in_ωB97M-V": 0.752, "starts_relaxed": {"by the learned potential": 32, "by DFT, until clearly higher": 2}, "in_PBE0-D3(BJ)": {"bonds_to_the_centre": [{"ligand": "OMe", "count": 2, "distances_Å": {"B–O": 1.341}, "bond_order": 1.22, "relaxed_force_constant_N_per_m": 656, "ligand's_intrinsic_charge_e": -0.18}], "angles_degrees": {"O–B–O": [121]}, "centre's_charge_e": {"intrinsic": 0.36, "Bader": 1.63}, "centre's_intrinsic_spin_population": 0.88, "dipole_moment_D": 1.12, "highest_filled_level_eV": -5.59, "orbital_gap_eV": 4.3, "zero_point_energy_kJ_per_mol": 231.0, "entropy_at_298_K_J_per_mol_K": 335, "strongest_harmonic_infrared_bands_[cm⁻¹,km/mol]": [[994, 98], [1053, 91], [1418, 464], [1543, 433], [3043, 120]], "atoms_Å": "B 0.000 0.000 0.000; C -1.636 -0.512 1.700; O -1.277 -0.137 0.386; H -2.257 0.273 2.134; H -0.755 -0.665 2.326; H -2.214 -1.436 1.656; C 1.645 0.508 -1.692; O 0.310 0.356 -1.255; H 2.355 0.298 -0.889; H 1.788 1.531 -2.042; H 1.824 -0.178 -2.521"}}, {"species": "OMe", "name": "methoxyl radical", "formula": "CH3O", "smiles": "C[O]", "spin": "doublet", "⟨S²⟩_in_ωB97M-V": 0.754}], "run_times": ["search over shapes, conformers and spins, with the learned potential OrbMol-v2, 3 runs (5 to 16 atoms): 16 to 51 s each on 4 vCPUs (AMD EPYC).", "PBE0-D3(BJ) relaxations and vibrations, in the DFT code (16 atoms): 41 s on 8 vCPUs (AMD EPYC).", "single points in four functionals, with PBE0's charges and bond orders, in the DFT code (16 atoms): 39 s on 8 vCPUs (AMD EPYC).", "PBE0-D3(BJ) relaxations and vibrations, in the DFT code, 2 runs (5 to 11 atoms): 26 to 47 s each on 4 vCPUs (AMD EPYC).", "single points in four functionals, with PBE0's charges and bond orders, in the DFT code, 2 runs (5 to 11 atoms): 17 to 52 s each on 4 vCPUs (AMD EPYC).", "CCSD(T) in a triple-zeta basis, and MP2 in a quadruple-zeta one, in the DFT code (16 atoms): 62 s on 16 vCPUs (AMD EPYC).", "CCSD(T) in a triple-zeta basis, and MP2 in a quadruple-zeta one, in the DFT code (11 atoms): 85 s on 8 vCPUs (AMD EPYC).", "CCSD(T) in a triple-zeta basis, and MP2 in a quadruple-zeta one, in the DFT code (5 atoms): 16 s on 4 vCPUs (AMD EPYC).", "PBE0-D3(BJ) single points of the two unrelaxed fragments, in the DFT code (11 atoms): 6 s on 4 vCPUs (AMD EPYC)."]}